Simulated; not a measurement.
{"formula": "Rb2MgZnCl6", "space_group": "R-3m", "property": "band gap", "method": {"name": "HSE06, without phonons or spin–orbit coupling, but for the values that name the coupling", "program": "dft"}, "structure": {"cell": {"a": 6.994, "c": 35.041}, "sites": [["Rb", "6c", 0, 0, 0.1249], ["Rb", "6c", 0, 0, 0.2908], ["Mg", "3a", 0, 0, 0], ["Mg", "3b", 0, 0, 0.5], ["Zn", "6c", 0, 0, 0.4132], ["Cl", "18h", 0.1612, 0.8388, 0.4566], ["Cl", "18h", 0.1661, 0.8339, 0.6257]], "relaxed_in": "r²SCAN+rVV10", "starting_structure": "a calculated one from the Alexandria database"}, "values": {"band_gap_eV": 5.07, "gap_type": "direct", "valence_top_at": "Γ", "conduction_bottom_at": "Γ", "least_direct_gap_eV": 5.07, "band_gap_with_spin_orbit_eV": 5.07}, "ground_state": {"method": "r²SCAN+rVV10", "program": "dft", "energy_above_hull_meV_per_atom": 11, "band_gap_eV": 4.24, "magnetic_order": "none"}, "notes_on_the_results": {"notes": ["Spin–orbit coupling doesn't change the gap in r²SCAN on this structure, and so is taken not to change HSE06's."], "on_the_method": {"known_error": "In our tests on ten ionic halides to which it gave 4 to 6 eV, HSE06 was 1.1 to 2.6 eV narrower than the measured band gap."}}, "run_times": {"this_property": ["HSE06 single point with band energies (20 atoms, 16 k-points, bands at 2 k-points): 40 s on 16 vCPUs (Intel Xeon).", "r²SCAN single point, 2 runs (20 atoms): 7 s (25 k-points) and 20 s (108 k-points) on 4 vCPUs (Intel Xeon).", "r²SCAN single point with band energies (20 atoms, 25 k-points, bands at 26 k-points): 12 s on 16 vCPUs (Intel Xeon).", "r²SCAN single point with band energies (20 atoms, 25 k-points, bands at 3 k-points): 9 s on 4 vCPUs (Intel Xeon).", "r²SCAN+SOC single point with band energies (20 atoms, 25 k-points, with a search for the band edges over many further k-points): 27 s on 16 vCPUs (Intel Xeon).", "Together these used 23 vCPU-minutes.", "Of these, the runs added for a study of the band edges with spin–orbit coupling (methods run: r²SCAN, r²SCAN+SOC) used 13 vCPU-minutes.", "A calculation may also rest on runs that weren't added for it."]}}